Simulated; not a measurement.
{"formula": "Pt2InGe", "space_group": "Pmmn", "property": "electric field gradients and quadrupole couplings", "method": {"name": "r²SCAN", "program": "dft", "known_error": "These runs use's own PAW data, which differ from the ground state's."}, "notes": ["The gradients are for atoms at rest. Vzz is the tensor's principal value of largest size. A coupling is the size of eQVzz/h, for the isotope's tabulated quadrupole moment Q (Stone, IAEA, INDC(NDS)-0833, 2021).", "Spin–orbit coupling is left out, which can move the gradients at and beside Pt and In. In our tests it moved some heavy elements' by next to nothing, and Bi's in Bi₂Se₃ by over half.", "We haven't compared a gradient at Pt with measurement, so the known error doesn't cover it."], "caution": "Some of these results are doubtful; see the notes after them.", "values": {"sites": {"Pt": {"Vzz_1e21_V_per_m2": -25.8, "asymmetry": 0.02, "Vzz_axis": "along b (towards a neighbouring Pt)"}, "In": {"Vzz_1e21_V_per_m2": 7.01, "asymmetry": 0.85, "isotope": "115In", "quadrupole_coupling_size_MHz": 131, "highest_NQR_line_MHz": 20.5}, "Ge": {"Vzz_1e21_V_per_m2": -2.81, "asymmetry": 0.22, "isotope": "73Ge", "quadrupole_coupling_size_MHz": 13.3, "highest_NQR_line_MHz": 2.21}}}, "structure": {"origin_choice": 2, "cell": {"a": 3.925, "b": 5.475, "c": 6.898}, "sites": [["Pt", "4e", 0.25, 0.0011, 0.2194], ["In", "2a", 0.25, 0.25, 0.5739], ["Ge", "2b", 0.25, 0.75, 0.9094]], "relaxed_in": "r²SCAN", "starting_structure": "a calculated one from the Alexandria database"}, "ground_state": {"method": "r²SCAN", "program": "dft", "energy_above_hull_meV_per_atom": 1, "magnetic_order": "none"}, "notes_on_the_results": {"notes": ["Among the atoms of Pt, Vzz lies along 2 different directions.", "By Löwdin's projections in the DFT code, Pt's d orbitals hold 9.00 electrons, and dxy + dx²−y² − (dxz + dyz)/2 − dz² is +0.11, with z along the axis of Vzz. These counts move charge from anions to cations, so they compare only between sites with like neighbours, and to about 0.03 electron. A positive imbalance makes Vzz more positive, but uneven p orbitals, which aren't counted, often outweigh it.", "The gradient at Pt is what is left of large parts that cancel.", "At In and Ge, a coarser mesh of k-points may change the gradient by up to a quarter, or by 0.04 × 10²¹ V/m² where it is small.", "Where the asymmetry is near 1, Vzz's sign and axis say little.", "The remaining notes are on the crystal's structure and ground state.", "The crystal's relaxation began in space group P2_1/m with 8 atoms in the primitive cell, and ended within 0.03 Å of the higher symmetry of space group Pmmn."]}, "run_times": {"this_property": ["r²SCAN single point with electric field gradients (8 atoms, 2,640 k-points): 73 s on 16 vCPUs (Intel Xeon).", "r²SCAN single point with electric field gradients on a coarser k-mesh as a check (8 atoms, 1,260 k-points): 76 s on 4 vCPUs (Intel Xeon).", "r²SCAN single point (8 atoms, 630 k-points): 14 s on 16 vCPUs (AMD EPYC).", "Together these used 28 vCPU-minutes."]}}